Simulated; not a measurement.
{"formula": "Co(O2)F2", "space_group": "P2/c", "property": "effective masses", "method": {"name": "r²SCAN+U+rVV10 without spin–orbit coupling or phonons, as the bare bands' conductivity masses, averaged over each edge's carriers at 300 K", "program": "The DFT code and BoltzTraP2 26.3.1"}, "notes": ["The layers lie in the bc plane.", "A carrier's mass is the harmonic mean over directions.", "The distance to the next band is the least at one k-point, among the states within 0.1 eV of the edge.", "A density-of-states mass is that of one band with both spins which would hold as many carriers.", "The moments are held in their order, which a real crystal may have lost at 300 K. Another order, even of nearly the same energy, can halve or double a heavy mass.", "Values are capped at 50 mₑ. A heavier mass is only rough, and the interpolation's noise can make it far too light.", "These masses can depend strongly on the U, and with the same U two codes differed by a quarter in one of our tests. Real carriers in such a crystal may hop as small polarons, which are left out.", "The remaining notes are on the crystal's structure and ground state.", "In our tests on oxides, the gap in r²SCAN with a U missed measured ones by 0.5 eV on average, and was about as often too wide as too narrow.", "r²SCAN+U+rVV10 can choose the wrong magnetic order, or give one to a crystal that really has none."], "caution": "Some of these results are doubtful; see the notes after them.", "structure": {"cell": {"a": 7.969, "b": 3.131, "c": 5.445, "beta": 90.74}, "sites": [["Co", "2e", 0, 0.2495, 0.25], ["O", "4g", 0.4243, 0.1904, 0.2483], ["F", "4g", 0.1196, 0.2508, 0.9192]], "relaxed_in": "r²SCAN+U+rVV10 (U = 2.3 eV on Co)", "starting_structure": "a calculated one from the Alexandria database"}, "values": {"electron_mass_mₑ": 14, "electron_masses_by_direction_mₑ": {"along c": 7.5, "along b": 14, "along a": "over 50"}, "electron_mass_within_layers_mₑ": 9.8, "electron_density_of_states_mass_mₑ": 14, "effective_density_of_conduction_states_at_300_K_per_cm3": 1.3e+21, "distance_to_the_next_conduction_band_of_its_spin_eV": 0.0, "distance_to_the_conduction_bottom_of_the_other_spin_eV": 0.01, "hole_mass_mₑ": 42, "hole_masses_by_direction_mₑ": {"along c": 15, "along b": "over 50", "along a": "over 50"}, "hole_mass_within_layers_mₑ": 28, "hole_density_of_states_mass_mₑ": 31, "effective_density_of_valence_states_at_300_K_per_cm3": 4.3e+21, "distance_to_the_next_valence_band_of_its_spin_eV": 0.0, "distance_to_the_valence_top_of_the_other_spin_eV": 0.0}, "ground_state": {"method": "r²SCAN+U+rVV10", "program": "dft", "energy_above_hull_meV_per_atom": 8, "magnetic_order": "ferrimagnetic", "kind_of_order_is_decided_in_this_method": false}, "notes_on_the_results": {"notes": ["Electrons: 7.45 mₑ along c, 14.5 along b and 220 along a, with a harmonic mean of 14.4. Within the layers the mass runs from 7.45 mₑ along c to 14.5 along b, with a harmonic mean of 9.85. Their density-of-states mass, that of one band with both spins which would hold as many carriers as all their valleys do, is 14.0 mₑ. At the edge's own wavevector, the next band of its spin lies 0.09 eV higher. Among the states within 0.1 eV of the edge, that vertical distance falls to zero. The other spin's edge lies about 0.01 eV higher.", "Holes: 14.8 mₑ along c, 320 along b and 1000 along a, with a harmonic mean of 41.9. Within the layers the mass runs from 14.8 mₑ along c to 320 along b, with a harmonic mean of 28.4, or 22.9 with the heavier counted as 50. Their density-of-states mass, that of one band with both spins which would hold as many carriers as all their valleys do, is 30.6 mₑ. At the edge's own wavevector, the next band of its spin lies 0.08 eV lower. Among the states within 0.1 eV of the edge, that vertical distance falls to zero. The other spin's edge lies at about the same level.", "The magnetic cell is twice as large as the crystal's primitive cell. That folds the bands, so the next band can be the same one, brought from another wavevector.", "A check of the slopes at some points suggests that the interpolation makes the holes about 11% too heavy.", "The remaining notes are on the crystal's structure and ground state.", "The crystal's relaxation began in space group C2/m with 5 atoms in the primitive cell, and didn't keep that symmetry.", "The crystal holds O₂ or O₃ units that are hardly reduced. They gain from oxygen's fitted energy without having reacted, so it looks more stable than it is.", "The magnetic order is undecided, since the orders that were compared may have ended in different structures or states."], "on_the_method": {"known_error": "We have no test on magnets or on bands as narrow as its electrons' and holes', whose masses depend strongly on the functional and the U, and whose real carriers often hop as small polarons."}}, "run_times": {"this_property": ["r²SCAN+U+rVV10 single point with band energies, 6 runs (20 atoms, 144 k-points, spin-polarised): from 51 s (bands at 48 k-points) to 2.1 min (bands at 320 k-points) on 16 vCPUs (Intel Xeon), summing to 8.0 min.", "BoltzTraP2, band interpolation and Boltzmann transport (20 atoms, 24 bands, 299 irreducible k-points): 14 s on 4 vCPUs (AMD EPYC).", "Together these used 2.1 vCPU-hours."]}}